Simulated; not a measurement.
{"formula": "K7BaY2B15O30", "space_group": "R32", "property": "point defect", "of": {"defect": "F on O's site", "site": ["O", "18f", 0.0367, 0.1455, 0.6314]}, "method": {"name": "DD-RSH-CAM supercell at one k-point, with the atoms held where r²SCAN left them after a search in PBEsol, and corrected for its size", "program": "VASP 6.6.1, with our DFT code for the band gap and the permittivities, and pydefect 0.10.1 for the correction", "known_error": "Seventeen donors' levels were 0.19 eV from measured ones on average, but the six deeper than 0.1 eV were 0.4 off and the worst 1.7."}, "notes": ["Only the nearest neighbours are listed, so longer bonds may be left out.", "In our tests on nine oxides of Zn, Cd or main-group metals, DD-RSH-CAM's gap was always wider than the measured one, by 0.7 eV on average. So this gap may be too wide, and levels may lie nearer one edge or both than is given.", "The remaining notes are on the crystal's structure and ground state.", "The gap in r²SCAN is typically 20 to 30% too narrow, by our tests."], "caution": "Some of these results are doubtful; see the notes after them.", "structure": {"cell": {"a": 13.005, "c": 15.849}, "sites": [["K", "3a", 0, 0, 0], ["K", "9d", 0.4888, 0, 0], ["K", "9e", 0.4656, 0, 0.5], ["Ba", "3b", 0, 0, 0.5], ["Y", "6c", 0, 0, 0.2685], ["B", "9d", 0.7484, 0, 0], ["B", "18f", 0.0795, 0.544, 0.2874], ["B", "18f", 0.1006, 0.8711, 0.1297], ["O", "18f", 0.005, 0.8167, 0.0756], ["O", "18f", 0.0082, 0.4746, 0.2203], ["O", "18f", 0.0364, 0.5974, 0.3406], ["O", "18f", 0.0367, 0.1455, 0.6314], ["O", "18f", 0.0639, 0.1671, 0.1955]], "relaxed_in": "r²SCAN", "starting_structure": "a measured one from the Crystallography Open Database"}, "values": {"host_band_gap_eV": 9.07, "stable_charges": [1, 0, -1], "transition_levels": [{"charges": "+1/0", "above_valence_band_eV": 7.39, "below_conduction_band_eV": 1.68}, {"charges": "0/-1", "above_valence_band_eV": 7.77, "below_conduction_band_eV": 1.3}]}, "ground_state": {"method": "r²SCAN", "program": "our DFT code", "energy_above_hull_meV_per_atom": 4, "magnetic_order": "none"}, "notes_on_the_results": {"notes": ["Charges from +1 to −1 were calculated, in a supercell of 110 atoms whose images lie 13.0 Å apart. There, at one mean-value k-point, away from Γ, VASP relaxed 13 defect structures with PBEsol, and then, with r²SCAN, the best at each charge that the defect held. A relaxation stops, often at its first step in the second functional, once it is predicted to gain under 4 meV more in the first or 8 meV in the second, and that gain is counted. One that runs out of steps may have up to 50 meV left. The size correction (after Kumagai and Oba) uses a static permittivity of 6.3 to 7.7 by axis. Of three sites it is on the one that is lowest at a charge of +1, by 0.41 and 1.15 eV in PBEsol. Its other charges were started only there, and on another site its levels may differ. Of the five sites that O has, only three were calculated.", "VASP then ran DD-RSH-CAM on three of the defect's structures and on the perfect cell, with the atoms held. Those are the states that were stable in r²SCAN or might become so, and the hybrid hasn't tested any other charge. The valence-band top is the perfect cell's highest level, moved by r²SCAN's step from its k-point to the true top, and the gap of 9.1 eV is DD-RSH-CAM's by our DFT code. DD-RSH-CAM's share of exact exchange falls from 100% at short range to 42% at long range, which is the inverse of the crystal's electronic permittivity, and is half way between at 0.4 Å.", "As the Fermi level rises through the gap, the defect's charge goes from +1 to 0, then −1. (+1/0) lies 7.39 eV above the valence-band top and 1.68 eV below the conduction-band bottom. (0/−1) lies 7.77 eV above the valence-band top and 1.30 eV below the conduction-band bottom.", "Counting from the valence-band top, the study from r²SCAN's energies, in HSE06's gap of 6.2 eV, has (+1/0) at 5.07 eV; (0/−1) at 5.55 eV. That puts (+1/0) 1.11 eV and (0/−1) 0.63 eV below HSE06's conduction-band bottom.", "At a charge of +1, it has 1 B at 1.39 Å, where O had 1 B at 1.34 Å. At a charge of 0, with one unpaired electron and 55% of the atoms' spin on one B, it has 1 B at 1.50 Å, where O had 1 B at 1.34 Å. At a charge of −1, it has 1 Y at 2.19 Å, 1 K at 2.51 Å, 1 Ba at 2.64 Å and 1 B at 2.64 Å, where O had 1 B at 1.34 Å, 1 Y at 2.33 Å and 1 Ba at 2.69 Å, and lies 0.5 Å off the site, and one B atom has moved 1.3 Å away from the defect's site.", "At a charge of +1, DD-RSH-CAM leaves a force of 1.1 eV/Å, net of any in the perfect cell, on an atom, so that state might gain up to some tenths of an eV by relaxing."]}, "run_times": {"this_property": ["Our DFT code, r²SCAN DFPT permittivity and Born charges with their ground state (55 atoms, 3×3×3 k-mesh, further k-points of its own for the field's response): 41 s on 16 vCPUs (Intel Xeon).", "Our DFT code, RPA@r²SCAN dielectric matrix at one q-point with its ground state (55 atoms, 1 k-point, 3,228 empty bands, 100 eV screening cutoff): 5.2 min on 16 vCPUs (Intel Xeon).", "Our DFT code, DD-RSH-CAM single point (55 atoms, 2×2×2 k-mesh): 5.7 min on 16 vCPUs (Intel Xeon).", "Our DFT code, r²SCAN single point (55 atoms, 3×3×3 k-mesh): 13 s on 16 vCPUs (Intel Xeon).", "Our DFT code, HSE06 single point (55 atoms, 2×2×2 k-mesh): 1.7 min on 16 vCPUs (AMD EPYC).", "Our DFT code, r²SCAN single point with band energies (55 atoms, 32 k-points, bands at 4 k-points): 26 s on 16 vCPUs (Intel Xeon).", "Our DFT code, r²SCAN DFPT Γ-point phonons, permittivity and Born charges with their ground state (55 atoms, 3×3×3 k-mesh, further k-points of its own for the field's response): 8.7 min on 16 vCPUs (Intel Xeon).", "pydefect, finite-size charge corrections, 14 runs: 2 to 3 s each on 4 vCPUs, summing to 30 s.", "Its runs, timed or not, include those on the perfect crystal, and the semilocal search for the defect's structures."]}}